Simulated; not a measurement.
{"formula": "Cu2ZnSnS4", "space_group": "I-4", "property": "elastic stiffness", "method": {"name": "r²SCAN, from the stresses under strains of about 1% with the atoms relaxed, at 0 K", "program": "dft", "known_error": "In our tests of r²SCAN on semiconductors and insulators without moments, the bulk modulus was typically 6% from the measured one (167 crystals), and the shear modulus 4%, mostly too high (57)."}, "notes": ["The constants are the independent ones, in Voigt's notation, with x along a and y in the plane of a and b.", "The first three moduli are a polycrystal's, as Hill's means of Reuss's and Voigt's bounds, and they give the sound speeds and the Debye temperature. The hydrostatic bulk modulus is a single crystal's, in the limit of zero pressure. The minimum conductivity is Cahill's estimate of what vibrations alone would carry in the same solid fully disordered, at high temperature, and isn't the crystal's.", "An elastically stable crystal can still have unstable vibrations.", "The values leave out spin–orbit coupling.", "The remaining notes are on the crystal's structure and ground state.", "r²SCAN puts Cu's and Ag's filled d levels too high, so such a compound's gap is typically 0.6 to 1.1 eV too narrow, and can close."], "structure": {"cell": {"a": 5.414, "c": 10.821}, "sites": [["Cu", "2a", 0, 0, 0], ["Cu", "2c", 0, 0.5, 0.25], ["Zn", "2b", 0, 0, 0.5], ["Sn", "2d", 0, 0.5, 0.75], ["S", "8g", 0.2423, 0.2642, 0.3791]], "relaxed_in": "r²SCAN", "starting_structure": "a measured one from the Crystallography Open Database"}, "values": {"bulk_modulus_GPa": 77.1, "shear_modulus_GPa": 32.1, "young_modulus_GPa": 84.5, "poisson_ratio": 0.32, "elastically_stable": true, "elastic_constants_GPa": {"C11": 102, "C12": 63.9, "C13": 64.4, "C33": 104, "C44": 45.3, "C66": 44.7, "C16": -0.3}, "density_g_per_cm3": 4.6, "hydrostatic_bulk_modulus_GPa": 77.1, "bulk_modulus_bounds_GPa": [77.1, 77.1], "shear_modulus_bounds_GPa": [29.4, 34.8], "universal_anisotropy_index": 0.91, "bulk_over_shear_modulus": 2.4, "young_moduli_along_x_y_z_GPa": [53.2, 53.2, 53.7], "linear_compressibilities_along_x_y_z_per_TPa": [4.39, 4.39, 4.2], "longitudinal_sound_speed_km_per_s": 5.1, "transverse_sound_speed_km_per_s": 2.64, "mean_sound_speed_km_per_s": 2.96, "debye_temperature_K": 325, "minimum_lattice_thermal_conductivity_W_per_m_K": 0.79}, "measured": ["The measured Debye temperature is 294 K, from the low-temperature heat capacity, on a polycrystal (Bourgès et al., 2024).", "Measured: Debye temperature 302 K (single crystal, calorimetric, heat capacity below 7 K).", "Measured: bulk modulus 74 GPa (ordered kesterite, 300 K, high-pressure powder XRD).", "Measured: density 4.404 g/cm³ (single crystal).", "Measured: density 4.61 g/cm³ (tetragonal).", "Measured: density 4.6 g/cm³ (tetragonal)."], "ground_state": {"method": "r²SCAN", "program": "dft", "energy_above_hull_meV_per_atom": 2, "magnetic_order": "none"}, "run_times": {"this_property": ["r²SCAN relaxation in a fixed cell for the elastic constants, 4 runs (8 atoms, 13×13×13 k-mesh): from 3.1 min (3 steps) to 4.6 min (4 steps) on 16 vCPUs, summing to 15 min."]}}